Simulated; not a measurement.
{"formula": "Na4MoO2N2", "space_group": "P-1", "property": "orbital make-up of the electronic states", "method": {"name": "r²SCAN, with Löwdin's projections of the states", "program": "our DFT code", "known_error": "In our tests on 61 crystals, our DFT code and VASP agreed within 0.05 eV on a centre and 1 point on a share nine times in ten, but another choice of orbitals often changes a share by 10 to 60% of itself, and typically moves a centre by 0.1 eV, or by 0.3 for an early metal's d and 0.7 for a metal's p."}, "notes": ["Our DFT code projects the states on free atoms' orbitals, made orthogonal by Löwdin's method, and our own script averages over energy, so counts and shares are approximate.", "A shell's centre is the mean energy of the middle 80% of its filled states, over all its element's atoms, and its marks are the means around their 10% and 90% points. Its count includes its share of the bonds, so a formally empty shell has one too.", "What a shell has below the lowest energy that is counted, as in the 2s bands of N, O and F, is left out, so its count can be short.", "Energies are from the valence-band top, and states are counted down to −12 eV. A shell may have gaps between its marks, so its centre is a mean and needn't be a level. Weight in a distant band can pull a mark far out, and the centre too.", "The shares of the highest filled and the lowest empty state are means over any states that are degenerate with them. Those within 0.3 eV can differ, since a flatter band nearby can outweigh that state.", "The remaining notes are on the crystal's structure and ground state.", "The gap in r²SCAN is typically 20 to 30% too narrow, by our tests."], "caution": "Some of these results are doubtful; see the notes after them.", "values": {"filled_shells": {"Mo 4d": {"electrons_per_atom": 3.8, "centre_eV": -3.66, "lower_mark_eV": -4.4, "upper_mark_eV": -1.7}, "O 2p": {"electrons_per_atom": 5.1, "centre_eV": -2.99, "lower_mark_eV": -4.3, "upper_mark_eV": -1.1}, "N 2p": {"electrons_per_atom": 4.2, "centre_eV": -1.42, "lower_mark_eV": -3.5, "upper_mark_eV": -0.1}}, "shares_within_0.3_eV_of_the_valence_band_top_percent": {"N 2p": 90, "O 2p": 4, "Mo 4d": 1, "the rest": 5}, "shares_within_0.3_eV_of_the_conduction_band_bottom_percent": {"Mo 4d": 9, "N 2p": 3, "O 2p": 2, "the rest": 86}, "shares_of_the_highest_filled_state_percent": {"N 2p": 92, "O 2p": 4, "Mo 4d": 1, "the rest": 3}, "shares_of_the_lowest_empty_state_percent": {"N 2p": 2, "Mo 4d": 1, "O 2p": 1, "the rest": 96}}, "structure": {"cell": {"a": 5.844, "b": 5.868, "c": 8.808, "alpha": 82.9, "beta": 71.77, "gamma": 68.94}, "sites": [["Na", "2i", 0.0205, 0.2612, 0.4422], ["Na", "2i", 0.1102, 0.7226, 0.1832], ["Na", "2i", 0.2591, 0.2384, 0.0165], ["Na", "2i", 0.445, 0.2418, 0.5988], ["Mo", "2i", 0.3413, 0.7199, 0.7626], ["O", "2i", 0.1407, 0.5162, 0.8141], ["O", "2i", 0.3477, 0.8434, 0.9468], ["N", "2i", 0.2054, 0.9622, 0.6376], ["N", "2i", 0.3446, 0.4559, 0.3535]], "relaxed_in": "r²SCAN", "starting_structure": "a calculated one from the Materials Project"}, "ground_state": {"method": "r²SCAN", "program": "our DFT code", "energy_above_hull_meV_per_atom": 0, "magnetic_order": "none"}, "notes_on_the_results": {"notes": ["The rest of the states lies in shells that aren't named, such as most elements' outer s, or in no orbital, as between the atoms. At the conduction-band bottom it is so large that the named shells are a poor description. Most metals' empty p shells aren't projected on, so their neighbours' counts and shares take in part of that weight."]}, "run_times": {"this_property": ["Our DFT code, r²SCAN single point with density of states (18 atoms, 75 k-points, 770-point k-mesh for the density of states): 42 s on 16 vCPUs (AMD EPYC)."]}}